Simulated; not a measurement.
{"formula": "TmMg2", "space_group": "P6_3/mmc", "property": "plasma frequency and Fermi velocity", "method": {"name": "r²SCAN", "program": "Our DFT code and BoltzTraP2 26.3.1", "known_error": "In our tests on 28 metals, its plasma frequencies missed the measured ones by 13% in the median and were mostly too high, most of all in the magnets Fe and FeSn, at 1.7 and 2.6 times the measured."}, "notes": ["BoltzTraP2 interpolated the bands from 960 irreducible k-points. The sums over the Fermi surface are at 300 K, without spin–orbit coupling. The plasma frequency is Drude's, unscreened. All electrons are taken to have one mean free path λ, which isn't calculated. Correlations that make electrons heavier are left out.", "The remaining notes are on the crystal's structure and ground state.", "Tm is calculated as trivalent, with its 4f electrons held in the core, so their moment and levels are left out. Its PAW file is pslibrary's, regenerated with an added f projector that was set by agreement with VASP."], "values": {"plasma_frequency_eV": 3.56, "rms_fermi_velocity_1e5_m_per_s": 3.83, "resistivity_times_mean_free_path_1e-16_ohm_m2": 15.6, "lowest_plasma_frequency_eV": 3.43, "highest_plasma_frequency_eV": 3.62, "resistivity_times_mean_free_path_along_best_axis_1e-16_ohm_m2": 15.1, "resistivity_times_mean_free_path_along_worst_axis_1e-16_ohm_m2": 16.9}, "structure": {"cell": {"a": 5.981, "c": 9.737}, "sites": [["Tm", "4f", "1/3", "2/3", 0.0634], ["Mg", "2a", 0, 0, 0], ["Mg", "6h", 0.829, 0.658, 0.25]], "relaxed_in": "r²SCAN", "starting_structure": "a calculated one from the Materials Project"}, "ground_state": {"method": "r²SCAN", "program": "our DFT code", "energy_above_hull_meV_per_atom": 0, "magnetic_order_without_4f_moments": "none"}, "notes_on_the_results": {"notes": ["The plasma frequency is 3.62 eV in the ab plane and 3.43 along c, with a root mean square of 3.56. On their own k-mesh, these sums have 0.83 states per eV and atom at the Fermi level.", "The resistivity times λ is 15.1 × 10⁻¹⁶ Ω m² in the ab plane and 16.9 along c, with a harmonic mean of 15.6."]}, "run_times": {"this_property": ["Our DFT code, r²SCAN single point with band energies (12 atoms, 196 k-points, bands at 30 k-points): 18 s on 4 vCPUs (AMD EPYC).", "Our DFT code, r²SCAN single point with band energies, 8 runs (12 atoms, 196 k-points): from 11 s (bands at 180 k-points) to 25 s (bands at 960 k-points) on 16 vCPUs (AMD EPYC), summing to 2.2 min.", "BoltzTraP2, band interpolation and Boltzmann transport, 5 runs (12 atoms, 11 bands): from 3 s (30 irreducible k-points) to 10 s (960 irreducible k-points) on 4 vCPUs (Intel Xeon), summing to 25 s.", "Together these used 38 vCPU-minutes."]}}